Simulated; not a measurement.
{"formula": "RbK3Cu2As2", "space_group": "Pm", "property": "refractive index and optical absorption", "method": {"name": "r²SCAN+rVV10 by independent particles, moved to HSE06's gap, without excitons, local fields, phonons or spin–orbit coupling", "program": "dft", "known_error": "In our tests on 54 crystals with direct gaps over 1.2 eV, it missed the refractive index measured below the gap by 3% on average, while Abbe numbers were about a quarter too high, and absorption near the edge was often only half the measured."}, "notes": ["The onsets share the error of HSE06's gap. In our tests on 80 compounds of Cu or Ag, HSE06 missed the measured gap by 0.35 eV on average, and was usually too narrow.", "The remaining notes are on the crystal's structure and ground state.", "The gap in r²SCAN+rVV10 is typically 20 to 30% too narrow, by our tests."], "caution": "Some of these results are doubtful; see the notes after them.", "values": {"refractive_index_at_long_wavelengths": 2.47, "electronic_permittivity": 6.09, "refractive_index_at_589_nm": 2.94, "refractive_index_at_589_nm_by_polarisation": {"at 35° from a": 2.51, "at 51° from c": 2.97, "along b": 3.28}, "birefringence_at_long_wavelengths": 0.375, "birefringence_at_589_nm": 0.776, "abbe_number": null, "onset_of_direct_absorption_at_1_per_μm_eV": 2.2, "onset_above_band_gap_eV": 0.39, "onset_of_direct_absorption_at_10_per_μm_eV": 2.53, "direct_absorption_at_589_nm_per_μm": 0.5, "efficiency_of_an_ideal_solar_cell_0.5_μm_thick_by_direct_absorption_percent": 17.3}, "structure": {"cell": {"a": 6.127, "b": 5.839, "c": 6.495, "beta": 106.39}, "sites": [["Rb", "1a", 0, 0, 0], ["K", "1a", 0.3465, 0, 0.6721], ["K", "1b", 0.0732, 0.5, 0.3583], ["K", "1b", 0.731, 0.5, 0.6881], ["Cu", "2c", 0.5415, 0.2514, 0.1822], ["As", "1a", 0.7665, 0, 0.4297], ["As", "1b", 0.3123, 0.5, 0.9354]], "relaxed_in": "r²SCAN+rVV10", "starting_structure": "a calculated one from the Open Quantum Materials Database"}, "ground_state": {"method": "r²SCAN+rVV10", "program": "dft", "energy_above_hull_meV_per_atom": 4, "magnetic_order": "none"}, "notes_on_the_results": {"notes": ["Every transition is moved up by 0.55 eV, which makes the least direct gap 1.89 eV, as in HSE06. The band gap in HSE06 is 1.81 eV, and without phonons nothing is absorbed between the two.", "The transition across r²SCAN+rVV10's least direct gap, at Γ, is weak: its Kane energy 2|p|²/m is 0.20 eV, as a mean over polarisations. The first transition at that point whose mean Kane energy is 1 eV or more lies 0.32 eV higher.", "Direct absorption that is under 1 per μm, but can still matter in a thick piece, begins at the least direct gap of 1.89 eV.", "Some polarisation reaches 1 per μm at 1.96 eV, and at 2.42 eV all of them do, a spread of 0.46 eV. The first polarisation lies at 19° from c and the last at 39° from a, 87° apart.", "Up to 9 eV, the mean ε₂, smoothed by 0.1 eV, has peaks of 7.9 at 2.9 eV and 11 at 3.8 eV.", "Light of 589 nm lies above the direct gap, so the index there is the real part of a complex one, which we haven't tested and which can change fast with the wavelength. The mean index rises by 0.5469 from 656 to 486 nm, for an Abbe number of 3.5, which doesn't count, since the crystal absorbs at or near those wavelengths.", "Sunlight (AM1.5G) offers 19.3 mA/cm² above the band gap of 1.81 eV, of which a film 500 nm thick on a mirror, with no reflection at its front, absorbs 12.5 by direct transitions. With only the radiative loss of a perfect absorber with that gap, a film's efficiency would be 17.3%."]}, "run_times": {"this_property": ["HSE06 single point with band energies (8 atoms, 72 k-points, bands at 4 k-points): 21 s on 16 vCPUs (AMD EPYC).", "r²SCAN+rVV10 single point with independent-particle optics (8 atoms, 80 k-points, 93 bands, k·p interpolation between the k-points): 41 s on 4 vCPUs (AMD EPYC).", "r²SCAN+rVV10 single point with independent-particle optics (8 atoms, 80 k-points, 1 k-point for the optics, 13 empty bands): 29 s on 4 vCPUs (AMD EPYC).", "Together these used 10 vCPU-minutes."]}}